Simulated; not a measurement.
{"formula": "CaTe3O8", "space_group": "C2/c", "property": "vacancy", "of": {"defect": "Te vacancy", "site": ["Te", "8f", 0.2161, 0.0881, 0.858], "charge": 0}, "method": {"name": "r²SCAN supercell, relaxed in a fixed cell", "program": "dft", "known_error": "In 25 pure metals the vacancy's energy was 0.3 eV from the measured one on average and up to 1.1 eV off, and five vacancies other than O's in compounds with a gap were 0.2 to 1.1 eV too low; no alloy or metallic compound was checked, and of magnetic compounds only two oxides, whose O vacancies were 0.3 and 0.9 eV too high."}, "notes": ["It is in a supercell of 72 atoms that repeats every 10.0 Å.", "In the compound the chemical potential of Te is at most its element's, and wherever it is lower, the vacancy costs less by as much.", "Only the neutral defect was calculated, though in a crystal with a gap a charged one may cost less.", "An element's sites are numbered in the order in which the structure lists them.", "The values leave out spin–orbit coupling.", "The remaining notes are on the crystal's structure and ground state.", "The gap in r²SCAN is typically 20 to 30% too narrow, by our tests."], "structure": {"cell": {"a": 12.58, "b": 5.693, "c": 10.031, "beta": 115.74}, "sites": [["Ca", "4e", 0, 0.4382, 0.25], ["Te", "4a", 0, 0, 0], ["Te", "8f", 0.2161, 0.0881, 0.858], ["O", "8f", 0.0804, 0.2181, 0.6619], ["O", "8f", 0.0989, 0.2415, 0.118], ["O", "8f", 0.1047, 0.0917, 0.4078], ["O", "8f", 0.1842, 0.3954, 0.9104]], "relaxed_in": "r²SCAN", "starting_structure": "a measured one from the Crystallography Open Database"}, "values": {"formation_energy_with_its_atom_put_in_its_element_eV": 6.64, "element_as": "trigonal Te (space group P3_121)", "change_of_net_moment_muB": 0.0}, "ground_state": {"method": "r²SCAN", "program": "dft", "energy_above_hull_meV_per_atom": 0, "magnetic_order": "none"}, "notes_on_the_results": {"notes": ["Of the sites that DFT relaxed, the cheapest is Te2. With no atom moved, it would take 11.30 eV in a run without spin, and perhaps far less with spin.", "Relaxing moves the nearest atoms: 4 O by between 1.09 Å inwards and 0.03 Å outwards. That counts only the distance from the site, and the whole move is up to 1.77 Å. The distances that shorten by 0.4 Å or more, to under 3.6 Å, are 1 O–O from 2.94 to 1.41 Å, 1 O–O from 2.47 to 1.46 Å, 1 Ca–O from 5.22 to 3.55 Å, 1 O–Te from 3.61 to 3.06 Å, 1 O–Te from 4.37 to 3.07 Å, 1 O–O from 2.94 to 2.40 Å and 2 more, which may include new bonds.", "The crystal's gap in r²SCAN is 2.92 eV, and the vacancy leaves no level deep in it, and no free electrons or holes.", "A learned potential (PET-OMat) gave DFT its first guess. It also pushed the atoms around this vacancy to look for other minima, and the lowest that it reached in that way led DFT to the form that counts. Such a search can miss a still lower one. Ten further starting structures for DFT, on one of the sites, had a new bond or two between the vacancy's anions, or one anion moved into the empty site. Those gave no clearly lower form. Also relaxed: Te2 from a starting structure with bonded anions, 0.31 eV higher (its largest move is O's 1.48 Å and its shortest new contact is O–O at 1.42 Å); Te2 from a starting structure with an anion in the empty site, 0.34 eV higher (its largest move is O's 2.12 Å and its shortest new contact is O–O at 1.42 Å); Te2 from a starting structure with bonded anions, 0.57 eV higher (its largest move is O's 1.64 Å and its shortest new contact is O–O at 1.38 Å); Te2 from a starting structure with bonded anions, 0.68 eV higher; Te2 from the undistorted crystal, 0.77 eV higher; Te2 from a starting structure with bonded anions, 0.81 eV higher; Te2 from a starting structure with bonded anions, 1.52 eV higher; Te2 from a starting structure with an anion in the empty site, 1.73 eV higher. A further site was relaxed only with that potential, which puts Te1 higher, though it can misrank them.", "The remaining notes are on the crystal's structure and ground state.", "An estimate puts this formula's other structure higher. It rests on a stored DFT result in the DFT code's r²SCAN+rVV10, shifted by a fit to the scale of the DFT code's r²SCAN. Only the shift depends on a structure that a learned potential relaxed."]}, "run_times": {"this_property": ["The learned potential PET-OMat, relaxations of a supercell with a vacancy (71 atoms, 2 defect positions): 88 s on 16 vCPUs (Intel Xeon).", "r²SCAN relaxation in a fixed cell, 13 runs (9 k-points): from 34 s (72 atoms, 6 steps) to 2.0 min (71 atoms, 22 steps) on 16 vCPUs, summing to 17 min.", "r²SCAN single point, 27 runs: from 8 s (24 atoms, 81 k-points) to 53 s (71 atoms, 3×3×3 k-mesh) on 16 vCPUs, summing to 17 min.", "r²SCAN single point (24 atoms, 27 k-points): 21 s on 4 vCPUs (AMD EPYC).", "Together these used 9.4 vCPU-hours.", "Its runs, timed or not, include those on the perfect crystal, but not any shared ones behind its element's energy."]}}